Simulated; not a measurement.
{"formula": "C24H22N2O22V2", "space_group": "P-1", "property": "relaxed structure and formation energy", "method": {"name": "r²SCAN+rVV10", "program": "dft", "known_error": "On molecular and organic crystals with hydrogen in our tests, none with a Hubbard U, it put 14 formation energies 0.1 eV per atom below their measured enthalpies, and made volumes 5% too small, on average. Its competing phases and elements may have used any of our builds. Put on one zero, their energies agreed within 0.13 meV per atom in nine of ten, but about one magnetic run in fifty ended in another state."}, "notes": ["The hull is built from a list of measured and predicted phases of these elements, in the same method. Most of those were relaxed by a learned potential and then loosely by DFT, which in a few left the potential's cell as it was.", "The formula unit of a net moment is VC₁₂O₁₁NH₁₁.", "In our tests the cohesive energies of 22 transition metals missed by 0.4 eV per atom on average, and a compound carries its elements' errors in proportion.", "The formation energy leaves out zero-point energy, which matters with so much hydrogen.", "The cohesive energy is relative to free atoms, and not to free molecules.", "An organic compound can lie far above the hull and still keep, since its bonds change only over high barriers.", "The groups are judged by their atoms' distances, and leave out bonds to metals.", "A label such as H1 counts that element's sites, in the structure's order.", "The formation energy is relative to N₂ molecules, H₂ molecules, bcc V, graphite and O₂ molecules.", "Our list of phases has no other structure of this formula, so none was compared.", "Without a U, the gap in r²SCAN+rVV10 of a compound with moments on an open d shell can be several times too narrow.", "r²SCAN+rVV10 can choose the wrong magnetic order, or give one to a crystal that really has none."], "caution": "Some of these results are doubtful; see the notes after them.", "values": {"formation_energy_eV_per_atom": -0.803, "energy_above_hull_meV_per_atom": 129, "cohesive_energy_eV_per_atom": 5.23, "band_gap_eV": 1.37, "gap_is_direct": true, "least_direct_gap_eV": 1.37, "density_g_per_cm3": 1.92, "volume_Å3_per_atom": 9.53, "magnetic_order": "antiferromagnetic", "kind_of_order_is_decided_in_this_method": false, "net_moment_μB_per_formula_unit": 0.0, "covalent_groups_of_non_metals_per_formula_unit": {"C7H3NO4": 2, "C10H4O8": 1, "H2O": 6}, "dimensions_of_bonding": 0, "is_polar": false, "nearest_neighbours_Å": {"H–O": 0.97, "H–C": 1.08, "C–O": 1.23, "N–C": 1.33, "C–C": 1.39, "V–O": 2.02}, "neighbours": {"N": "2 C at 1.33 Å (120° apart) and 1 V at 2.09 Å", "H1, H2, H4 and H7": "1 C at 1.08 Å", "H3, H5, H6 and H8": "1 O at 0.98 to 1.02 Å, facing 1 O at 1.53 to 1.74 Å (O–H···O 162 to 177°)", "H9, H10 and H11": "1 O at 0.97 to 0.98 Å, facing 1 O at 1.80 to 1.97 Å (O–H···O 145 to 166°)", "V": "6 O at 2.02 to 2.11 Å and 1 N at 2.09 Å [VO₆N pentagonal bipyramid]", "C1 and C4": "1 N at 1.33 Å and 2 C at 1.39 to 1.49 Å", "C2, C3, C6 and C9": "1 H at 1.08 Å and 2 C at 1.39 Å (C–C–C 118 to 121°)", "C5 and C8": "3 C at 1.39 to 1.50 Å", "C7, C10, C11 and C12": "2 O at 1.23 to 1.30 Å (117 to 126° apart) and 1 C at 1.47 to 1.50 Å", "O1, O2 and O7": "1 C at 1.23 Å", "O3": "1 H at 1.02 Å and 1 C at 1.30 Å", "O4 and O11": "2 H at 0.98 to 1.00 Å (105 to 112° apart) and 1 V at 2.05 to 2.06 Å", "O5, O6, O8 and O10": "1 C at 1.26 to 1.29 Å and 1 V at 2.02 to 2.11 Å (C–O–V 90 to 123°)", "O9": "2 H at 0.97 Å (101° apart)"}, "lowest_mixture_of_other_formulas": [{"formula": "NH4HCO3", "space_group": "Pccn", "share_of_atoms": 0.278, "formation_energy_eV_per_atom": -0.965, "structure_is_from": "the Materials Project"}, {"formula": "C", "share_of_atoms": 0.262}, {"formula": "H2O", "space_group": "R-3", "share_of_atoms": 0.236, "formation_energy_eV_per_atom": -1.067, "structure_is_from": "the Materials Project"}, {"formula": "CO2", "space_group": "Pa-3", "share_of_atoms": 0.132, "formation_energy_eV_per_atom": -1.384, "structure_is_from": "the Materials Project"}, {"formula": "V3O5(OH)", "space_group": "P2_1/c", "share_of_atoms": 0.093, "formation_energy_eV_per_atom": -2.485, "structure_is_by_analogy": true}], "energy_above_that_mixture_meV_per_atom": 129}, "structure": {"cell": {"a": 7.885, "b": 9.644, "c": 9.775, "alpha": 101.72, "beta": 108.77, "gamma": 91.39}, "sites": [["N", "2i", 0.1321, 0.2212, 0.4145], ["H", "2i", 0.087, 0.758, 0.0979], ["H", "2i", 0.1233, 0.0846, 0.7643], ["H", "2i", 0.1299, 0.3692, 0.7145], ["H", "2i", 0.2239, 0.653, 0.8019], ["H", "2i", 0.3001, 0.3222, 0.8372], ["H", "2i", 0.3084, 0.1301, 0.157], ["H", "2i", 0.3279, 0.9134, 0.8812], ["H", "2i", 0.3571, 0.7789, 0.5033], ["H", "2i", 0.3807, 0.9063, 0.1691], ["H", "2i", 0.4075, 0.6323, 0.5465], ["H", "2i", 0.5002, 0.0185, 0.2973], ["V", "2i", 0.3749, 0.2956, 0.5856], ["C", "2i", 0.0277, 0.3129, 0.3512], ["C", "2i", 0.0481, 0.6453, 0.0514], ["C", "2i", 0.0843, 0.9711, 0.7358], ["C", "2i", 0.0797, 0.0824, 0.3725], ["C", "2i", 0.1275, 0.4029, 0.038], ["C", "2i", 0.1401, 0.7307, 0.7553], ["C", "2i", 0.1199, 0.4596, 0.4065], ["C", "2i", 0.1749, 0.5496, 0.0899], ["C", "2i", 0.1966, 0.8756, 0.7995], ["C", "2i", 0.2171, -0.0004, 0.456], ["C", "2i", 0.261, 0.2947, 0.0658], ["C", "2i", 0.3511, 0.6057, 0.2015], ["O", "2i", 0.0575, 0.5626, 0.3585], ["O", "2i", 0.1946, 0.8688, 0.4311], ["O", "2i", 0.2217, 0.2069, 0.1389], ["O", "2i", 0.2345, 0.3127, 0.7311], ["O", "2i", 0.274, 0.4664, 0.5085], ["O", "2i", 0.3545, 0.079, 0.553], ["O", "2i", 0.3833, 0.2867, 1.0134], ["O", "2i", 0.4072, 0.7367, 0.2335], ["O", "2i", 0.4203, 0.0073, 0.1956], ["O", "2i", 0.4473, 0.5265, 0.2762], ["O", "2i", 0.4614, 0.7241, 0.5435]], "relaxed_in": "r²SCAN+rVV10", "before_relaxation": {"source": "a measured one from the Crystallography Open Database", "space_group": "P-1", "cell": {"a": 8.103, "b": 9.74, "c": 10.142, "alpha": 103.42, "beta": 109.89, "gamma": 90.08}, "sites": [["N", "2i", 0.1397, 0.2277, 0.4185], ["H", "2i", 0.0942, 0.7566, 0.1115], ["H", "2i", 0.1146, 0.0831, 0.7457], ["H", "2i", 0.1475, 0.3671, 0.7095], ["H", "2i", 0.2162, 0.6541, 0.7959], ["H", "2i", 0.2817, 0.3163, 0.814], ["H", "2i", 0.2853, 0.1499, 0.1436], ["H", "2i", 0.3011, 0.9018, 0.8703], ["H", "2i", 0.3673, 0.7816, 0.4901], ["H", "2i", 0.379, 0.931, 0.164], ["H", "2i", 0.4244, 0.6495, 0.5507], ["H", "2i", 0.464, 0.013, 0.267], ["V", "2i", 0.3788, 0.304, 0.5909], ["C", "2i", 0.0377, 0.3181, 0.3546], ["C", "2i", 0.05, 0.6437, 0.0575], ["C", "2i", 0.0739, 0.9631, 0.7274], ["C", "2i", 0.0871, 0.0896, 0.3788], ["C", "2i", 0.1224, 0.4004, 0.0332], ["C", "2i", 0.1267, 0.7253, 0.7505], ["C", "2i", 0.1283, 0.465, 0.4114], ["C", "2i", 0.172, 0.5453, 0.0911], ["C", "2i", 0.1828, 0.8693, 0.7914], ["C", "2i", 0.2238, 0.0087, 0.4637], ["C", "2i", 0.2506, 0.289, 0.0567], ["C", "2i", 0.3492, 0.5982, 0.2008], ["O", "2i", 0.0649, 0.5654, 0.3639], ["O", "2i", 0.2012, 0.8793, 0.4382], ["O", "2i", 0.2214, 0.2113, 0.1364], ["O", "2i", 0.2417, 0.3316, 0.73], ["O", "2i", 0.279, 0.473, 0.5129], ["O", "2i", 0.3562, 0.0883, 0.5601], ["O", "2i", 0.3578, 0.2693, 0.9973], ["O", "2i", 0.4064, 0.7271, 0.2317], ["O", "2i", 0.416, 0.0062, 0.1931], ["O", "2i", 0.4422, 0.5186, 0.2718], ["O", "2i", 0.4664, 0.7251, 0.5363]]}}, "measured": ["Measured at an unlisted temperature: a = 8.103 Å, b = 9.740 Å, c = 10.142 Å, α = 103.42°, β = 109.89° and γ = 90.08° (Ren et al., Dalton transactions, 2013; COD 7022632). The relaxed volume is 6.0% smaller. In the measured cell, the relaxed fractional coordinates put every atom but H within 0.25 Å of its measured place, and every H within 0.34 Å. A measured place of H is often rough, above all where it was found with X-rays, which hardly see H and put it too near the atom that it is bonded to."], "notes_on_the_results": {"notes": ["DFT reaches this structure both by itself and after a learned potential has taken the relaxation's first steps. No distortion of lower symmetry was looked for, except any that an order of spins or orbitals brings, so the crystal may be unstable against one.", "The lowest orders that were compared lie within 1 meV per magnetic atom of each other, so in this method the crystal would order only below about 10 K, if at all, unless other pairs of spins couple more strongly.", "Its volume ends 6% smaller than in the measured structure from which it began. The calculation leaves out thermal and zero-point expansion.", "The strongest bonds, judged by their lengths, form separate V₂C₂₄O₂₀N₂H₁₈ and H₂O groups, and the shortest contact between those is H–O at 1.53 Å. Between atoms other than H it is O–O at 2.55 Å.", "The magnetic order is undecided, since the lowest states are too close to rank with confidence.", "The gap depends on the order: in r²SCAN+rVV10 and on the same k-points, another state, with a net moment of 2.0 μB per formula unit, has a gap that is 0.07 eV narrower.", "The band gap is direct, at the zone-boundary point k = (0, 0.5, 0). The valence bands are as high at the zone-boundary point k = (0, 0, 0.5), to within 0.01 eV. Here k is in the reciprocal axes of the conventional cell."]}, "run_times": {"relaxation_and_ground_state": ["The learned potential PET-OMat, first guess at the structure, which DFT may not use (72 atoms): 37 s on 4 vCPUs (AMD EPYC).", "r²SCAN+rVV10 single point, 24 runs: from 8 s to 30 s (both of those: 72 atoms, 12 k-points, spin-polarised, light settings) on 16 vCPUs, summing to 6.7 min.", "r²SCAN+rVV10 relaxation, 8 runs (72 atoms): from 20 s (64 k-points, 2 steps) to 98 s (18 k-points, 15 steps) on 16 vCPUs, summing to 5.8 min.", "r²SCAN+rVV10 single point with band energies, 2 runs (72 atoms, 60 k-points, spin-polarised): 3.0 min (bands at 30 k-points) and 4.4 min (bands at 79 k-points) on 16 vCPUs (Intel Xeon).", "Together these used 5.4 vCPU-hours."]}}